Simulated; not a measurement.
{"formula": "Pd3Bi", "space_group": "Pmma", "property": "relaxed structure and formation energy", "method": {"name": "r²SCAN", "program": "dft", "known_error": "On compounds other than oxides and halides in our tests, it missed measured formation enthalpies by 0.06 eV per atom and volumes by 1.6% on average. Its competing phases and elements may have used any of our builds. Put on one zero, their energies agreed within 0.13 meV per atom in nine of ten, but about one magnetic run in fifty ended in another state."}, "notes": ["A learned potential took the relaxation's first steps, and DFT finished it. No distortion of lower symmetry was looked for, except any that an order of spins or orbitals brings, so the crystal may be unstable against one.", "The values with spin–orbit coupling rest on a further run, with no atom moved. All the others leave it out. In our tests on four compounds of Pb, formation energies lay 0.12 eV per atom below measured enthalpies on average without the coupling, and 0.03 below with it.", "The hull is built from a list of measured and predicted phases of these elements, in the same method. Most of those were relaxed by a learned potential and then loosely by DFT, which in a few left the potential's cell as it was.", "In our tests the cohesive energies of 22 transition metals missed by 0.4 eV per atom on average, and a compound carries its elements' errors in proportion.", "Without spin–orbit coupling, which lowers free atoms of Tl, Pb, Bi and Po, the cohesive energy is too high.", "The states at the Fermi level are averaged over about 0.1 eV.", "A label such as Pd1 counts that element's sites, in the structure's order.", "The formation energy is relative to fcc Pd (ferromagnetic in r²SCAN, unlike the real metal; the moments lower that metal by about 10 meV per Pd atom) and rhombohedral Bi."], "caution": "Some of these results are doubtful; see the notes after them.", "values": {"formation_energy_eV_per_atom": -0.239, "energy_above_hull_meV_per_atom": 0, "cohesive_energy_eV_per_atom": 3.89, "band_gap_eV": 0.0, "states_at_fermi_level_per_eV_per_atom": 0.43, "unenhanced_sommerfeld_coefficient_mJ_per_K2_per_mol_of_atoms": 1.02, "density_g_per_cm3": 12.69, "volume_Å3_per_atom": 17.27, "magnetic_order": "none", "formation_energy_with_spin_orbit_eV_per_atom": -0.18, "band_gap_with_spin_orbit_eV": 0.0, "states_at_fermi_level_with_spin_orbit_per_eV_per_atom": 0.45, "dimensions_of_bonding": 3, "is_polar": false, "nearest_neighbours_Å": {"Pd–Bi": 2.85, "Pd–Pd": 2.85}, "neighbours": {"Pd1": "8 Pd (4 at 2.89 and 4 at 2.90 Å) and 4 Bi (2 at 2.90 and 2 at 2.96 Å) [cuboctahedron]", "Pd2": "8 Pd (2 at 2.85, 4 at 2.87 and 2 at 2.96 Å) and 4 Bi (2 at 2.90 and 2 at 2.97 Å) [anticuboctahedron]", "Pd3": "8 Pd at 2.87 to 2.93 Å and 4 Bi (2 at 2.87 and 2 at 2.90 Å) [cuboctahedron]", "Pd4": "8 Pd at 2.85 to 2.96 Å and 4 Bi (1 at 2.85, 2 at 2.89 and 1 at 2.95 Å) [anticuboctahedron]", "Bi1": "12 Pd (4 at 2.89, 6 at 2.90 and 2 at 2.97 Å) [cuboctahedron]", "Bi2": "12 Pd at 2.85 to 2.96 Å [anticuboctahedron]"}, "lowest_mixture_of_other_formulas": [{"formula": "Pd5Bi2", "space_group": "C2/m", "share_of_atoms": 0.7, "formation_energy_eV_per_atom": -0.256, "structure_is_from": "the Materials Project"}, {"formula": "Pd5Bi", "space_group": "C2/m", "share_of_atoms": 0.3, "formation_energy_eV_per_atom": -0.195, "structure_is_from": "Alexandria"}], "energy_above_that_mixture_meV_per_atom": -2}, "structure": {"cell": {"a": 9.483, "b": 5.802, "c": 5.023}, "sites": [["Pd", "2a", 0, 0, 0], ["Pd", "2f", 0.25, 0.5, 0.356], ["Pd", "4h", 0, 0.2495, 0.5], ["Pd", "4k", 0.25, 0.2497, 0.843], ["Bi", "2b", 0, 0.5, 0], ["Bi", "2e", 0.25, 0, 0.3537]], "relaxed_in": "r²SCAN", "before_relaxation": {"source": "a calculated one from the Materials Project", "space_group": "Pmma", "cell": {"a": 9.467, "b": 5.804, "c": 5.048}, "sites": [["Pd", "2a", 0, 0, 0], ["Pd", "2f", 0.25, 0.5, 0.3505], ["Pd", "4h", 0, 0.2493, 0.5], ["Pd", "4k", 0.25, 0.2495, 0.8372], ["Bi", "2b", 0, 0.5, 0], ["Bi", "2e", 0.25, 0, 0.3489]]}}, "notes_on_the_results": {"notes": ["Another structure of this formula, one built by analogy with a form of Pd₃P, in space group Pm-3m, lies 33 meV per atom above the crystal.", "Not all of this formula's structures in our list were calculated, and another may lie nearer to the crystal in energy than the one that is 33 meV per atom higher.", "The relaxed crystal is itself among the listed phases, one from the Materials Project, and the Materials Project or the COD lists a sample in its space group.", "No lower state came from starting with parallel spins."]}, "run_times": {"relaxation_and_ground_state": ["r²SCAN single point, 2 runs (16 atoms): 16 s (120 k-points, light settings) and 20 s (36 k-points, spin-polarised) on 4 vCPUs (AMD EPYC).", "r²SCAN single point, 3 runs (16 atoms): from 14 s to 48 s (both of those: 120 k-points, spin-polarised, light settings) on 16 vCPUs, summing to 77 s.", "r²SCAN relaxation (16 atoms, 144 k-points, 5 steps): 19 s on 16 vCPUs (Intel Xeon).", "r²SCAN single point with band energies (16 atoms, 180 k-points, bands at 165 k-points): 20 s on 16 vCPUs (AMD EPYC).", "r²SCAN single point with density of states (16 atoms, 90 k-points, 720-point k-mesh for the density of states): 14 s on 16 vCPUs (AMD EPYC).", "r²SCAN+SOC single point with density of states (16 atoms, 90 k-points, 720-point k-mesh for the density of states): 83 s on 16 vCPUs (AMD EPYC).", "Together these used 59 vCPU-minutes."]}}